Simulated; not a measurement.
{"property": "migration barrier of a dopant or an impurity", "host": "Si2N2O", "host_structure": "orthorhombic", "guest": "Sn", "defect": "interstitial Sn", "charge": 0, "unpaired_electrons": 0, "choice_of_charge": "A rough first look in r²SCAN tried the charges +4, +2 and 0. This one was taken as the lowest of those over part of the gap. It needn't be the stable one at a given Fermi level.", "definition": "The highest point of the lowest path that was found on which the guest can travel without end in at least one direction, counted from the defect's lowest form (a form is a relaxed local minimum), at a fixed charge and spin. As for diffusion in equilibrium, the path needn't pass through that form, though a guest that starts there has to get out of it first. The guest may take a host atom's site while that atom stays beside it (within 3.3 Å for the lowest form, unless the path has a lower one, and about 4.7 Å on the way, or 0.3 Å more in the larger cell). It leaves out the energy to form the defect, and any trapping at others.", "method": "Plane-wave PAW DFT in our DFT code, on the host's r²SCAN lattice, with the supercell fixed and all atoms free. Forms were relaxed from many starts and joined by climbing-image elastic bands, in r²SCAN at 420 eV, in 80 sites with one mean-value k-point. The search then went on from its low forms and hops in 240 sites with the Γ point. In all it took 145 relaxations and 122 bands in r²SCAN. r²SCAN's barrier is from single points on the deciding structures, at 520 eV with one mean-value k-point. HSE06's adds to each of those the change from r²SCAN to HSE06 in the 80-site cell, where both relaxed the forms and the bands. HSE06 had no search of its own. The barrier has no spin polarisation. Single points at 420 eV, with the searches' k-points, then tested the lowest form and the highest saddle against r²SCAN's triplet and, if that lay under 2.5 eV above, against a start with opposite spins. Warnings about magnetism can come from those. There is no zero-point, thermal, spin–orbit or added dispersion term.", "known_errors": "Against measured barriers of interstitials, r²SCAN missed 13 in covalent semiconductors, mostly silicon, by 0.11 eV on average (at worst 0.75 too low); 5 of H, Li and He in TiO₂, SnO₂ and In₂O₃ by 0.42 eV on average (at worst 1.15 too low); and 10 loosely measured ones, most in nitrides, by 0.43 eV on average (at worst 1.15 too low). HSE06 did about as well. None was of a halogen or in HfO₂, ZrO₂ or Al₂O₃, and a measured barrier can include trapping or be along a harder direction. The search can miss a lower form or path. A second one, with other random starts and twice the effort, moved 3 of 97 barriers by over 0.1 eV. VASP, on the same structures, came within 0.02 eV of 18 r²SCAN barriers of closed-shell defects in hosts with a gap, on average, and 0.11 at worst.", "migration_barrier_eV": {"r2SCAN": 0.99, "HSE06": 0.95}, "r2SCAN_barrier_is_for_travel": "along [0 0 1]", "directions": {"about": "These are r²SCAN's as relaxed, and those by extent count from form A. Directions and planes are in the conventional cell, and stand for their equivalents, which together may span more dimensions than one path does. All but the lowest had a lighter search, and so are upper bounds.", "r2SCAN_barriers_by_extent_of_travel_eV": {"along [0 0 1]": 1.0}}, "path": {"about": "Structures and energies here are r²SCAN's as relaxed, before the final single points, and energies count from form A. A letter stands for all of a form's copies by symmetry, and a hop may be taken either way. Up to five of the lowest forms are listed, with those on the path. Other atoms than those named may lie well off their sites.", "forms": {"A": {"r2SCAN_energy_eV": 0.0, "is": "Sn between the sites. Nearest to the guest are 1 O at 2.43 Å, 4 N at 2.53 to 2.82 Å, 1 Si at 2.68 Å and 3 Si at 2.91 to 3.03 Å."}, "B": {"r2SCAN_energy_eV": 0.33, "is": "Sn between the sites. Nearest to the guest are 2 N at 2.49 to 2.50 Å, 1 O at 2.55 Å, 2 O at 2.83 to 3.00 Å, 2 N at 2.85 to 2.92 Å and 6 Si at 2.86 to 2.98 Å."}, "C": {"r2SCAN_energy_eV": 0.53, "is": "Sn between the sites. Nearest to the guest are 2 O at 2.39 to 2.43 Å, 1 Si at 2.60 Å, 1 N at 2.63 Å and 1 Si at 2.92 Å."}, "D": {"r2SCAN_energy_eV": 0.7, "is": "Sn between the sites. Nearest to the guest are 3 N at 2.16 to 2.44 Å and 1 O at 2.59 Å."}, "E": {"r2SCAN_energy_eV": 0.72, "is": "Sn between the sites. Nearest to the guest are 1 O at 2.12 Å and 1 Si at 2.50 Å."}}, "hops": [{"hop": 1, "between": ["A", "C"], "largest_moves": "Sn by 1.9 Å", "r2SCAN_energies_along_it_eV": [0.0, 0.09, 0.58, 1.0, 0.77, 0.63, 0.53], "is_the_highest": true}, {"hop": 2, "between": ["B", "C"], "largest_moves": "Sn by 0.7 Å", "r2SCAN_energies_along_it_eV": [0.33, 0.46, 0.67, 0.6, 0.53]}, {"hop": 3, "between": ["B", "A"], "largest_moves": "Sn by 0.9 Å and O by 0.7 Å", "r2SCAN_energies_along_it_eV": [0.33, 0.43, 0.65, 0.13, 0.0]}], "a_sequence_of_hops_that_repeats": [1, 2, 3], "at_the_highest_saddle": "Nearest to the guest are 1 O at 2.28 Å, 1 O at 2.55 Å and 2 N at 2.60 Å."}, "r2SCAN_as_relaxed_by_sites_in_the_supercell_eV": {"80": 0.99, "240": 1.0, "80, for the larger cell's form and saddle": 0.99}, "structures": {"about": "The cells are the host's r²SCAN ones. The atoms are those within 4.5 Å of the guest, in Å from it, as r²SCAN relaxed them. The saddle needn't lie beside the lowest form.", "space_group": "Cmc2_1 (36)", "conventional_cell_ang": [[8.884, 0.0, 0.0], [0.0, 5.501, 0.0], [0.0, 0.0, 4.856]], "supercell_ang": [[8.884, 11.003, 0.0], [8.884, -11.003, 0.0], [8.884, 0.0, -14.568]], "lowest_form": ["Sn 0.00 0.00 0.00", "O 0.08 2.42 0.17", "N -1.95 -1.58 -0.25", "N 2.06 -1.56 -0.34", "N -2.37 1.19 -0.22", "Si -1.30 -1.30 -1.95", "N 2.54 1.20 -0.26", "Si -2.84 -0.33 0.55", "Si -1.53 2.53 0.53", "Si 2.98 -0.31 0.50", "Si 1.70 -1.45 -2.07", "O 0.19 -1.42 -2.72", "Si 1.69 2.52 0.50", "O 0.09 -1.11 2.90", "O 0.08 -3.29 0.23", "N -2.47 -0.19 2.23", "N 2.62 -0.18 2.18", "Si -1.51 -3.06 0.52", "Si 1.67 -3.06 0.48", "N -2.38 -0.15 -2.70", "Si -2.74 1.34 -1.92", "Si -1.50 -1.41 2.98", "Si 1.67 -1.41 2.96", "N 2.63 -0.15 -2.71", "Si 2.96 1.35 -1.94", "N -1.85 2.60 2.20", "N 2.03 2.59 2.18", "N -1.84 -2.91 2.20", "N 2.03 -2.90 2.15", "N -1.83 2.60 -2.67", "N 2.04 2.60 -2.68", "Si -2.79 1.35 2.96", "N -1.84 -2.87 -2.66", "Si 2.96 1.34 2.93", "N -1.93 3.98 -0.26", "O -4.40 -0.61 0.26"], "highest_saddle": ["Sn 0.00 0.00 0.00", "O 0.00 1.71 1.52", "O 0.00 -2.11 -1.43", "N 2.45 0.55 0.65", "N -2.45 0.55 0.65", "Si 1.64 1.86 1.47", "Si -1.64 1.86 1.47", "Si -1.61 -2.19 -1.07", "Si 1.61 -2.19 -1.07", "Si 2.86 0.67 -1.05", "Si -2.86 0.67 -1.05", "N -2.45 -0.85 -1.78", "N 2.45 -0.85 -1.78", "N 2.06 -2.31 0.59", "N -2.06 -2.31 0.59", "Si -2.85 -1.00 1.40", "Si 2.85 -1.00 1.40", "N -2.08 1.97 -1.85", "N 2.08 1.97 -1.85", "Si 1.58 3.41 -1.04", "Si -1.58 3.41 -1.04", "N 1.98 3.30 0.63", "O 0.00 3.69 -1.27", "N -1.98 3.30 0.63", "O 0.00 1.45 -3.66", "O 0.00 -1.77 3.62", "N -2.49 -0.84 3.07", "N 2.49 -0.84 3.07", "O 0.00 -4.03 1.14", "Si -1.58 1.77 -3.47", "Si 1.58 1.77 -3.47", "N 2.05 1.95 3.11", "N -2.05 1.95 3.11", "Si 1.58 -3.76 1.39", "Si -1.59 -3.76 1.39"]}, "warnings_in_any_run_including_those_set_aside": {"cutoff_below_recommended": "The cutoff of 420 eV is below the recommended 500 eV.", "neb_end_point": "The last end point is at least 0.748 eV higher than another geometry on the same side of the energy maximum, so the barrier from this end point is underestimated.", "lost_moment": "An atom or the cell lost its initial magnetic moment."}, "run_times": ["a first look at one charge, with several r²SCAN relaxations side by side, in our DFT code (81 atoms): 199 s on 16 vCPUs (AMD EPYC).", "a stretch of the search, which is many r²SCAN relaxations and elastic bands, in our DFT code, 3 runs (81 to 241 atoms): 3,570 to 6,500 s each on 16 vCPUs (AMD EPYC).", "r²SCAN single point, in our DFT code, 2 runs (81 atoms): 12 to 15 s each on 16 vCPUs (AMD EPYC).", "r²SCAN single point, at the higher cutoff and on the finer mesh, in our DFT code, 2 runs (241 atoms): 39 to 45 s each on 16 vCPUs (AMD EPYC).", "relaxations in r²SCAN and then in HSE06, in our DFT code (81 atoms): 77 s on 16 vCPUs (AMD EPYC).", "elastic bands in r²SCAN and then in HSE06, with their ends' relaxations, in our DFT code (81 atoms): 393 s on 16 vCPUs (AMD EPYC).", "HSE06 single point, in our DFT code (81 atoms): 34 s on 16 vCPUs (AMD EPYC).", "r²SCAN single points that test a closed shell against spin-polarised states, in our DFT code (241 atoms): 239 s on 16 vCPUs (AMD EPYC).", "r²SCAN and HSE06 single points that test a closed shell against spin-polarised states, in our DFT code, 2 runs (81 atoms): 223 to 263 s each on 16 vCPUs (AMD EPYC)."]}